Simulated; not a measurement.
{"formula": "HfP", "space_group": "P6_3/mmc", "property": "Bader charges", "method": {"name": "r²SCAN, with Bader's analysis of the density", "program": "our DFT code", "known_error": "In our tests on over 100 crystals, our DFT code's and VASP's mean charges of an element differed by 0.01 e in the median, and by about 0.3 e at most, in perchlorates, where our DFT code's match a calculation with all the electrons."}, "notes": ["Sites are numbered by element in the order of the structure's list, and are given only where an element's atoms differ by 0.05 e or more.", "A Bader charge is not an oxidation state: in a salt it's usually smaller, and in an alloy it also counts how the atoms share the space.", "Our own script averages the atoms' charges, and gives any maximum of the density on a bond between two like atoms of a non-metal or metalloid to those atoms.", "Electrons between the atoms, as in an electride, count as an atom's unless the density has a maximum there.", "The values leave out spin–orbit coupling."], "structure": {"cell": {"a": 3.665, "c": 12.349}, "sites": [["Hf", "4f", "1/3", "2/3", 0.6162], ["P", "2a", 0, 0, 0], ["P", "2c", "1/3", "2/3", 0.25]], "relaxed_in": "r²SCAN", "starting_structure": "a calculated one from the Materials Project"}, "values": {"mean_charges_e": {"Hf": 1.76, "P": -1.76}, "charges_of_unlike_sites_e": {"P1": -1.9, "P2": -1.63}, "mean_basin_volumes_Å3": {"Hf": 13.2, "P": 22.7}}, "ground_state": {"method": "r²SCAN", "program": "our DFT code", "energy_above_hull_meV_per_atom": 0, "magnetic_order": "none"}, "run_times": {"this_property": ["Our DFT code, r²SCAN single point with Bader charges (8 atoms, 784 k-points): 12 s on 4 vCPUs (AMD EPYC)."]}}